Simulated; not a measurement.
{"material": "amorphous SiO₂/largely crystalline HfO₂ with an oxide layer of 75% Ho and 25% Ge", "family": "dipole layers between amorphous silica and largely crystalline hafnia", "design": {"dopant": "Ho", "codopant": "Ge", "share": 25}, "added_cations_1e14_per_cm2": {"Ge": 1.81, "Ho": 5.44}, "method": "Learned potentials made this structure. NEP89 quenched the two films, and PET-MAD relaxed them, and then, with every mass set to 25 u, melted the middle of the stack at 5000 K, held it at 3200 K for 4.5 ps, cooled it to 1400 K in 9 ps and then to 100 K, and relaxed it. r²SCAN in our DFT code at 500 eV (PAW, Γ point, dipole correction) then relaxed it for up to 12 steps, towards 0.12 eV/Å. Atoms tagged 0 stayed where the potentials put them, and those tagged 2 moved as one body. The undoped stacks' and crystalline oxides' values were calculated beforehand in our DFT code, with the same PAW files. A threshold shift is the vacuum step of a blank, which is the same stack with a layer of HfO₂, less this stack's. The learned potential is poor for open 4f shells, so it melted Y in place of Ho, and only the DFT relaxation tells the two apart. There Ho is trivalent, with its 4f electrons held in the core, so their levels are left out of the gap.", "check_against_measurements": "This method missed its check: for six elements, differences between mean shifts were 0.32 V off, where 0.25 was allowed and predicting no change gives 0.44. That supports a large change's direction, and not its size. The other quantities are unchecked. No measured shift was compared for Ge. No measured shift was compared for Ho.", "limits": "There is no silicon channel, gate metal or fixed charge, and the layer was put at the interface by hand. The potentials have no explicit long-range electrostatics. PET-MAD's energies favour large dipoles more than r²SCAN's do, so it probably exaggerates differences between layers. The slab's free faces can set its gap. The melt's height is fixed by an assumed volume for each oxide, which the added thickness mostly repeats.", "note": "This is one small glass. Its step scatters from glass to glass by 0.6 to 1.2 V, depending on the layer, so only the mean of many is a prediction. A state's shares are as our DFT code divides it among the atoms, and another division would give other shares.", "caution": "Some of these results are doubtful; see the notes after them.", "zero_of_the_shifts": "The blank only adds HfO₂ to HfO₂, which should shift nothing, yet its vacuum step lies 0.26 ± 0.05 V from that of the stack with no layer, for an unknown cause. So the zero of these shifts is unsure by about that much, and those from the blank were mostly more negative than the measured ones.", "threshold_shift_of_all_cells_V": {"mean": -0.332, "standard_error": 0.077, "cells": 127, "mean_from_the_stack_with_no_layer": -0.067}, "r2SCAN": {"vacuum_step_hafnia_less_silica_eV": -0.011, "slab_gap_eV": 3.607, "highest_filled_state_shares": {"Si": 0.0, "O": 0.93, "Hf": 0.06, "Ho": 0.0, "Ge": 0.0}, "lowest_empty_state_shares": {"Si": 0.09, "O": 0.61, "Hf": 0.04, "Ho": 0.12, "Ge": 0.13}, "threshold_shift_V": -1.767, "largest_force_left_eV_per_angstrom": 0.107, "dopants": {"Ge": {"effective_coordination_number": 4.36, "oxygen_bond_angstrom": 1.79, "share_of_its_oxygens_on_Si": 0.22, "share_of_its_oxygens_on_Hf": 0.78}, "Ho": {"effective_coordination_number": 5.19, "oxygen_bond_angstrom": 2.244, "share_of_its_oxygens_on_Si": 0.57, "share_of_its_oxygens_on_Hf": 0.61}}, "Si_O_Si_bridges": 40, "oxygens_on_one_Si": 16, "O_O_bonds": 0}, "structure_from_the_learned_potentials": {"cell_angstrom": [10.5, 10.5, 29.0], "elements": "Si O O Si O O O O O O O O O O Si O O O O Si O Si O Si O O O Si O O Si O Si Si O O O O O Si O O Si Si Si Si Si O O O O O O Si Si O O O Si Si Si Si O O O O O O Si Si O O O O O Hf O O Hf Hf O O O Hf Hf O Hf O Hf O O Hf O O O O O O O O O O Hf Hf O Hf O Hf Hf Hf O O Hf O O O O O O O O Hf O O O O O O Hf O O Hf O Hf Hf O Hf O Hf Hf Hf O O O O O O O O O O Ho O O O Ho O Ho Ge Ge Ho Ho Ho O O", "tags": "011000001100101101111111010100100110011011101011111001101100001100000110122221121212221222111222221221211121111121112211121121211222111122212122111111111111111111111", "positions_angstrom": [[5.218, 5.362, 7.955], [1.531, 6.202, 11.67], [1.425, 1.612, 9.97], [4.324, 3.213, 6.066], [1.137, 1.319, 5.882], [6.629, 0.207, 6.084], [0.399, 10.289, 8.036], [4.559, 6.758, 7.396], [0.712, 4.286, 9.461], [8.278, 10.294, 14.761], [2.836, 3.386, 5.424], [2.194, 7.564, 6.612], [0.949, 8.446, 10.013], [7.838, 1.337, 8.201], [1.754, 3.064, 9.306], [9.941, 6.456, 9.982], [4.456, 1.588, 6.195], [9.138, 9.534, 9.715], [6.584, 5.898, 12.089], [9.081, 3.19, 11.235], [5.422, 5.475, 9.585], [8.489, 0.158, 10.682], [3.927, 1.261, 11.05], [7.454, 10.438, 13.365], [0.028, 6.51, 5.463], [3.681, 3.715, 15.881], [10.154, 7.907, 7.617], [0.391, 7.196, 11.112], [5.563, 3.87, 5.19], [4.366, 4.037, 7.488], [4.53, 2.651, 10.507], [4.326, 9.26, 6.243], [7.028, 4.199, 5.892], [9.822, 5.062, 9.143], [10.187, 7.915, 12.323], [3.38, 8.829, 8.608], [7.637, 2.713, 6.1], [6.903, 0.18, 10.316], [5.684, 2.401, 9.385], [1.472, 2.885, 6.16], [5.616, 7.151, 14.304], [8.164, 6.166, 14.371], [6.718, 6.006, 13.727], [0.607, 7.782, 6.293], [2.643, 5.58, 12.729], [0.201, 0.11, 6.414], [2.737, 10.21, 13.756], [8.69, 3.008, 15.172], [4.005, 5.913, 11.864], [9.044, 1.678, 10.638], [3.982, 9.202, 13.53], [1.792, 2.91, 7.752], [9.182, 0.542, 6.103], [5.333, 5.281, 11.222], [6.406, 1.012, 9.022], [9.522, 5.233, 7.513], [6.651, 1.303, 13.205], [3.174, 3.48, 10.011], [10.381, 8.952, 8.849], [7.81, 1.194, 6.6], [5.103, 0.162, 6.636], [3.623, 8.076, 7.182], [8.715, 4.17, 9.984], [3.064, 1.301, 14.005], [5.194, 0.178, 8.244], [0.514, 9.245, 5.579], [6.644, 5.122, 7.187], [0.252, 3.848, 5.687], [9.777, 5.136, 5.926], [5.412, 8.788, 14.16], [5.278, 3.666, 11.531], [8.309, 4.967, 5.204], [1.032, 6.966, 18.002], [5.368, 8.516, 21.986], [5.369, 5.797, 21.801], [1.871, 7.051, 23.383], [1.87, 5.798, 21.801], [8.647, 0.982, 17.635], [1.619, 8.345, 16.713], [5.366, 1.796, 23.374], [8.77, 7.165, 19.21], [3.616, 0.503, 23.739], [3.653, 9.902, 20.16], [7.117, 9.634, 22.272], [0.118, 4.388, 22.289], [1.865, 3.271, 21.992], [4.142, 8.75, 18.569], [7.114, 2.943, 23.809], [8.865, 1.796, 23.377], [8.868, 3.274, 21.996], [1.683, 2.135, 16.716], [5.163, 5.658, 19.578], [7.502, 9.599, 20.041], [7.117, 8.198, 23.805], [1.861, 0.547, 21.788], [8.872, 5.802, 21.807], [8.864, 0.549, 21.788], [1.87, 8.518, 21.985], [0.043, 9.884, 20.171], [0.115, 2.942, 23.81], [5.366, 0.545, 21.787], [6.292, 1.845, 15.985], [3.618, 4.386, 22.281], [1.739, 0.467, 19.644], [9.172, 4.661, 17.682], [1.843, 5.791, 19.488], [3.619, 8.199, 23.804], [3.49, 3.375, 17.959], [7.034, 0.077, 16.63], [6.815, 2.833, 14.468], [10.468, 7.898, 15.566], [4.584, 5.265, 17.741], [5.368, 7.05, 23.384], [2.176, 9.698, 18.068], [0.035, 3.461, 11.958], [3.188, 1.812, 19.263], [7.114, 0.501, 23.744], [3.621, 5.754, 23.756], [5.326, 2.976, 18.686], [7.266, 1.741, 20.02], [3.534, 4.554, 20.11], [3.619, 9.634, 22.267], [6.997, 4.818, 20.104], [0.438, 1.81, 13.905], [7.119, 5.754, 23.761], [3.537, 7.813, 16.748], [8.869, 8.52, 21.993], [0.159, 4.802, 20.204], [8.847, 5.298, 19.569], [5.368, 3.27, 21.99], [0.126, 5.755, 23.764], [1.864, 1.796, 23.376], [6.536, 9.148, 13.046], [5.364, 1.31, 19.664], [8.906, 0.7, 19.672], [5.54, 10.381, 18.192], [0.12, 9.636, 22.269], [0.113, 0.501, 23.745], [8.871, 7.053, 23.39], [2.158, 2.878, 15.008], [7.117, 4.388, 22.286], [0.148, 1.787, 19.26], [3.616, 2.944, 23.805], [0.123, 8.199, 23.803], [8.684, 10.274, 12.257], [1.763, 9.637, 14.917], [5.908, 7.563, 18.939], [2.516, 3.951, 13.004], [1.793, 4.413, 18.1], [1.883, 10.214, 12.327], [2.693, 6.248, 14.187], [10.145, 2.679, 17.316], [5.67, 9.528, 15.529], [5.968, 4.701, 14.412], [7.845, 8.812, 17.27], [1.856, 2.054, 12.098], [3.512, 7.109, 19.576], [10.26, 9.311, 13.917], [7.522, 8.304, 18.871], [9.864, 3.23, 13.811], [4.236, 5.875, 15.683], [2.684, 10.119, 10.086], [9.665, 5.949, 15.923], [0.4, 4.255, 14.924], [8.297, 3.38, 12.69]]}, "structure_after_r2SCAN": {"cell_angstrom": [10.5, 10.5, 29.0], "elements": "Si O O Si O O O O O O O O O O Si O O O O Si O Si O Si O O O Si O O Si O Si Si O O O O O Si O O Si Si Si Si Si O O O O O O Si Si O O O Si Si Si Si O O O O O O Si Si O O O O O Hf O O Hf Hf O O O Hf Hf O Hf O Hf O O Hf O O O O O O O O O O Hf Hf O Hf O Hf Hf Hf O O Hf O O O O O O O O Hf O O O O O O Hf O O Hf O Hf Hf O Hf O Hf Hf Hf O O O O O O O O O O Ho O O O Ho O Ho Ge Ge Ho Ho Ho O O", "tags": "011000001100101101111111010100100110011011101011111001101100001100000110122221121212221222111222221221211121111121112211121121211222111122212122111111111111111111111", "positions_angstrom": [[5.218, 5.362, 7.955], [1.429, 6.17, 11.59], [1.382, 1.625, 9.916], [4.324, 3.213, 6.066], [1.137, 1.319, 5.882], [6.629, 0.207, 6.084], [0.399, 10.289, 8.036], [4.559, 6.758, 7.396], [0.685, 4.303, 9.45], [8.035, 10.238, 14.624], [2.836, 3.386, 5.424], [2.194, 7.564, 6.612], [0.942, 8.429, 9.984], [7.838, 1.337, 8.201], [1.726, 3.087, 9.295], [9.863, 6.466, 9.951], [4.456, 1.588, 6.195], [9.113, 9.514, 9.674], [6.503, 5.894, 12.044], [8.99, 3.164, 11.151], [5.363, 5.458, 9.583], [8.45, 0.139, 10.622], [3.853, 1.248, 11.002], [7.25, 10.379, 13.212], [0.028, 6.51, 5.463], [3.469, 3.627, 15.708], [10.154, 7.907, 7.617], [0.32, 7.207, 11.072], [5.563, 3.87, 5.19], [4.366, 4.037, 7.488], [4.478, 2.637, 10.504], [4.326, 9.26, 6.243], [7.028, 4.199, 5.892], [9.788, 5.065, 9.133], [10.112, 7.962, 12.248], [3.38, 8.829, 8.608], [7.637, 2.713, 6.1], [6.869, 0.156, 10.27], [5.665, 2.406, 9.401], [1.472, 2.885, 6.16], [5.484, 7.124, 14.208], [8.047, 6.088, 14.344], [6.612, 5.977, 13.687], [0.607, 7.782, 6.293], [2.497, 5.537, 12.666], [0.201, 0.11, 6.414], [2.601, 10.14, 13.551], [8.475, 2.796, 15.02], [3.902, 5.88, 11.862], [9.036, 1.646, 10.559], [3.791, 9.083, 13.226], [1.792, 2.91, 7.752], [9.182, 0.542, 6.103], [5.242, 5.267, 11.218], [6.388, 1.026, 9.011], [9.522, 5.233, 7.513], [6.443, 1.239, 13.026], [3.151, 3.488, 9.98], [10.381, 8.952, 8.849], [7.81, 1.194, 6.6], [5.103, 0.162, 6.636], [3.623, 8.076, 7.182], [8.661, 4.146, 9.898], [2.905, 1.223, 13.86], [5.194, 0.178, 8.244], [0.514, 9.245, 5.579], [6.644, 5.122, 7.187], [0.252, 3.848, 5.687], [9.777, 5.136, 5.926], [5.22, 8.729, 13.915], [5.2, 3.651, 11.546], [8.309, 4.967, 5.204], [0.762, 6.76, 17.558], [5.051, 8.414, 21.707], [5.052, 5.695, 21.522], [1.554, 6.95, 23.104], [1.554, 5.696, 21.522], [8.399, 0.866, 17.377], [1.463, 8.237, 16.401], [5.049, 1.694, 23.096], [8.5, 7.016, 18.782], [3.299, 0.401, 23.46], [3.335, 9.796, 19.898], [6.8, 9.532, 21.992], [-0.198, 4.287, 22.01], [1.548, 3.169, 21.714], [3.877, 8.64, 18.342], [6.798, 2.841, 23.53], [8.548, 1.694, 23.098], [8.551, 3.172, 21.717], [1.452, 1.975, 16.553], [4.876, 5.559, 19.347], [7.241, 9.466, 19.744], [6.8, 8.096, 23.526], [1.544, 0.446, 21.509], [8.555, 5.7, 21.528], [8.548, 0.447, 21.509], [1.553, 8.416, 21.706], [-0.247, 9.766, 19.885], [-0.201, 2.841, 23.531], [5.049, 0.443, 21.508], [6.029, 1.832, 15.812], [3.301, 4.284, 22.002], [1.447, 0.358, 19.371], [8.914, 4.504, 17.458], [1.54, 5.68, 19.207], [3.303, 8.098, 23.525], [3.219, 3.279, 17.788], [6.738, 0.024, 16.422], [6.598, 2.77, 14.298], [10.223, 7.935, 15.37], [4.316, 5.179, 17.522], [5.052, 6.948, 23.105], [1.89, 9.544, 17.815], [-0.089, 3.455, 11.917], [2.911, 1.699, 19.046], [6.798, 0.4, 23.465], [3.304, 5.653, 23.477], [5.047, 2.917, 18.52], [6.983, 1.624, 19.748], [3.205, 4.457, 19.827], [3.302, 9.532, 21.988], [6.7, 4.723, 19.841], [0.229, 1.681, 13.748], [6.802, 5.653, 23.482], [3.393, 7.728, 16.506], [8.552, 8.419, 21.714], [-0.141, 4.721, 19.926], [8.54, 5.179, 19.308], [5.052, 3.168, 21.711], [-0.191, 5.653, 23.486], [1.548, 1.694, 23.097], [6.373, 9.075, 12.823], [5.079, 1.216, 19.438], [8.63, 0.594, 19.407], [5.244, 10.3, 17.95], [-0.197, 9.534, 21.99], [-0.204, 0.399, 23.466], [8.554, 6.951, 23.111], [1.954, 2.773, 14.896], [6.801, 4.286, 22.008], [-0.142, 1.691, 19.02], [3.299, 2.842, 23.526], [-0.194, 8.097, 23.524], [8.562, 10.259, 12.19], [1.628, 9.554, 14.696], [5.625, 7.447, 18.733], [2.378, 3.909, 12.91], [1.494, 4.287, 17.848], [1.742, 10.223, 12.14], [2.456, 6.207, 14.125], [9.88, 2.568, 17.076], [5.38, 9.616, 15.205], [5.81, 4.677, 14.319], [7.435, 8.683, 16.953], [1.702, 2.027, 12.027], [3.188, 7.005, 19.31], [10.068, 9.38, 13.813], [7.234, 8.179, 18.571], [9.665, 3.123, 13.718], [4.074, 5.779, 15.506], [2.639, 10.147, 10.049], [9.595, 5.939, 15.899], [0.18, 4.119, 14.861], [8.138, 3.312, 12.558]]}, "notes_on_the_results": {"known_limit": "Where our DFT code holds a lanthanide's 4f shell in the core, it uses pslibrary's PAW files with an added f projector. That projector was set by agreement with VASP, so a repeat in VASP isn't wholly independent. "}, "run_times": ["melt and quench of 2 cells with the learned potential PET-MAD, 64 runs (165 atoms): 2,125 to 6,753 s each on 4 vCPUs (AMD EPYC, Intel Xeon).", "r²SCAN relaxation in our DFT code, 128 runs (165 atoms): 125 to 867 s each on 16 vCPUs (AMD EPYC, Intel Xeon).", "HSE06 single point in our DFT code, 4 runs (165 atoms): 452 to 1,089 s each on 16 vCPUs (AMD EPYC, Intel Xeon)."]}